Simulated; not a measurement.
{"material": "amorphous SiO₂/largely crystalline HfO₂ with an oxide layer of 50% Ba and 50% Po", "family": "dipole layers between amorphous silica and largely crystalline hafnia", "design": {"dopant": "Ba", "codopant": "Po", "share": 50}, "added_cations_1e14_per_cm2": {"Ba": 3.63, "Po": 3.63}, "method": "Learned potentials made this structure. NEP89 quenched the two films, and PET-MAD relaxed them, and then, with every mass set to 25 u, melted the middle of the stack at 5000 K, held it at 3200 K for 4.5 ps, cooled it to 1400 K in 9 ps and then to 100 K, and relaxed it. r²SCAN at 500 eV (PAW, Γ point, dipole correction) then relaxed it for up to 12 steps, towards 0.12 eV/Å. Atoms tagged 0 stayed where the potentials put them, and those tagged 2 moved as one body. The undoped stacks' and crystalline oxides' values were calculated beforehand in the DFT code, with the same PAW files. A threshold shift is the vacuum step of a blank, which is the same stack with a layer of HfO₂, less this stack's.", "check_against_measurements": "This method missed its check: for six elements, differences between mean shifts were 0.32 V off, where 0.25 was allowed and predicting no change gives 0.44. That supports a large change's direction, and not its size. The other quantities are unchecked. No measured shift was compared for Ba. No measured shift was compared for Po.", "limits": "There is no silicon channel, gate metal or fixed charge, and the layer was put at the interface by hand. The potentials have no explicit long-range electrostatics. PET-MAD's energies favour large dipoles more than r²SCAN's do, so it probably exaggerates differences between layers. The slab's free faces can set its gap. The melt's height is fixed by an assumed volume for each oxide, which the added thickness mostly repeats.", "note": "This is one small glass. Its step scatters from glass to glass by 0.6 to 1.2 V, depending on the layer, so only the mean of many is a prediction. A state's shares are as the DFT code divides it among the atoms, and another division would give other shares.", "zero_of_the_shifts": "The blank only adds HfO₂ to HfO₂, which should shift nothing, yet its vacuum step lies 0.26 ± 0.05 V from that of the stack with no layer, for an unknown cause. So the zero of these shifts is unsure by about that much, and those from the blank were mostly more negative than the measured ones.", "threshold_shift_of_all_cells_V": {"mean": -1.152, "standard_error": 0.073, "cells": 127, "mean_from_the_stack_with_no_layer": -0.888}, "r2SCAN": {"vacuum_step_hafnia_less_silica_eV": 0.42, "slab_gap_eV": 2.681, "highest_filled_state_shares": {"O": 0.95, "Si": 0.0, "Hf": 0.05, "Ba": 0.0, "Po": 0.0}, "lowest_empty_state_shares": {"O": 0.49, "Si": 0.01, "Hf": 0.05, "Ba": 0.01, "Po": 0.45}, "threshold_shift_V": -0.874, "largest_force_left_eV_per_angstrom": 0.258, "dopants": {"Ba": {"effective_coordination_number": 6.16, "oxygen_bond_angstrom": 2.721, "share_of_its_oxygens_on_Si": 0.17, "share_of_its_oxygens_on_Hf": 0.74}, "Po": {"effective_coordination_number": 3.42, "oxygen_bond_angstrom": 2.04, "share_of_its_oxygens_on_Si": 0.43, "share_of_its_oxygens_on_Hf": 0.29}}, "Si_O_Si_bridges": 43, "oxygens_on_one_Si": 10, "O_O_bonds": 0}, "structure_from_the_learned_potentials": {"cell_angstrom": [10.5, 10.5, 30.0], "elements": "O O Si Si Si O O O Si O O Si O O Si O Si O Si Si O O O O O Si O Si O O O O Si O Si Si O O Si O O O O Si O O O O O O Si O O Si O O O O O O Si O Si O Si Si O O O Si Si O O O O O O O Hf O O Hf O Hf O Hf Hf O Hf O Hf Hf O O Hf O O O Hf O O O O O O Hf O O Hf O O Hf O O Hf O Hf O Hf O Hf Hf Hf O Hf O Hf O O O Hf O O O O O O O O O Hf O O Hf Ba Ba O Po O O O O Po O Ba Po O O O O O O Po Ba", "tags": "11100011100110011011101000011110000000100010011110101111001111101011100022111121112122111221121122212221122111211111211112212211121212112211111211111111111111111111", "positions_angstrom": [[7.02, 6.915, 11.714], [9.251, 0.62, 10.877], [0.545, 5.685, 10.918], [5.177, 0.056, 6.932], [10.236, 8.836, 7.317], [8.065, 0.122, 8.631], [10.181, 2.492, 12.391], [1.9, 0.256, 13.754], [6.73, 2.952, 13.493], [1.141, 4.42, 7.711], [4.697, 5.555, 5.751], [0.956, 2.799, 11.433], [9.641, 5.156, 15.768], [2.021, 5.082, 5.346], [1.091, 3.98, 6.145], [9.678, 0.299, 13.56], [0.298, 7.849, 14.714], [6.965, 6.523, 6.894], [9.019, 9.953, 9.773], [4.84, 4.878, 9.505], [1.157, 6.335, 9.547], [5.476, 10.496, 8.494], [8.001, 6.749, 9.272], [4.266, 1.364, 6.532], [8.49, 2.088, 6.902], [3.159, 6.142, 5.877], [2.283, 10.496, 5.561], [5.045, 10.192, 10.022], [2.158, 3.086, 12.464], [1.265, 1.516, 10.484], [5.049, 6.347, 10.092], [9.384, 10.019, 6.521], [2.674, 8.983, 6.075], [4.204, 9.258, 6.652], [2.622, 1.268, 6.545], [8.585, 3.684, 6.558], [8.774, 4.814, 7.738], [2.877, 6.382, 7.464], [2.609, 1.121, 9.68], [6.706, 0.15, 6.325], [2.934, 7.616, 5.193], [1.292, 8.655, 6.906], [0.681, 1.344, 15.663], [8.154, 0.487, 7.052], [1.854, 2.555, 5.966], [8.467, 8.79, 10.751], [3.218, 4.693, 9.408], [7.702, 1.867, 12.709], [5.617, 3.773, 10.4], [9.471, 7.399, 7.125], [5.096, 2.38, 11.039], [7.084, 4.106, 5.967], [5.474, 8.808, 10.708], [9.14, 1.247, 12.355], [5.761, 0.922, 10.833], [4.416, 7.064, 12.534], [10.009, 3.853, 5.712], [5.543, 4.683, 8.114], [0.151, 9.338, 15.44], [9.627, 6.366, 11.276], [8.322, 7.184, 10.782], [5.303, 2.607, 17.48], [0.489, 0.153, 14.556], [2.164, 1.002, 8.104], [5.474, 7.296, 11.327], [2.068, 5.464, 8.527], [0.476, 4.087, 10.574], [3.675, 2.236, 10.231], [6.332, 2.321, 14.92], [8.352, 6.4, 7.757], [6.032, 5.204, 6.641], [10.206, 9.215, 8.898], [9.224, 3.319, 23.163], [1.719, 10.18, 22.544], [9.059, 1.374, 21.004], [10.165, 3.073, 19.187], [0.128, 0.205, 18.724], [1.009, 8.488, 20.376], [3.161, 8.58, 22.992], [9.365, 7.312, 14.225], [9.064, 8.935, 20.75], [7.888, 6.13, 14.932], [9.803, 8.663, 24.807], [5.74, 3.768, 21.943], [1.749, 1.585, 24.469], [2.93, 1.543, 22.806], [10.243, 1.823, 17.651], [2.347, 5.133, 20.998], [7.406, 5.98, 18.148], [3.978, 3.362, 22.958], [8.536, 1.4, 22.958], [0.198, 10.301, 20.812], [7.595, 4.15, 21.22], [6.66, 4.736, 23.703], [5.739, 0.192, 21.836], [8.267, 1.596, 17.952], [9.615, 7.013, 22.922], [7.062, 7.726, 24.734], [5.786, 6.6, 23.782], [3.429, 0.666, 18.138], [9.73, 10.155, 22.667], [1.354, 3.535, 22.669], [1.83, 8.631, 24.622], [6.582, 1.999, 22.574], [7.798, 6.99, 19.801], [0.476, 6.906, 24.382], [1.573, 6.795, 22.684], [1.408, 1.611, 21.111], [5.855, 7.442, 20.691], [10.02, 5.166, 21.24], [1.742, 5.01, 24.692], [4.277, 2.083, 19.187], [9.006, 2.549, 15.833], [2.631, 3.377, 19.248], [0.744, 5.643, 17.24], [4.912, 5.703, 21.946], [8.569, 5.223, 22.924], [3.364, 8.746, 15.204], [8.009, 2.682, 19.861], [5.513, 6.388, 18.685], [1.063, 3.547, 20.601], [2.873, 5.156, 22.983], [0.361, 3.368, 24.363], [6.085, 9.37, 20.332], [8.232, 8.523, 23.329], [9.745, 1.403, 24.651], [9.967, 7.122, 20.546], [1.077, 6.996, 15.864], [1.205, 8.107, 13.404], [7.229, 10.316, 23.327], [3.701, 5.46, 19.592], [9.766, 5.194, 24.704], [6.362, 1.581, 19.964], [5.246, 8.371, 22.545], [7.264, 6.925, 22.29], [5.02, 3.955, 20.046], [3.791, 6.746, 24.044], [4.157, 0.004, 23.23], [3.829, 7.435, 20.285], [5.066, 10.159, 13.572], [7.046, 3.01, 16.72], [4.144, 1.288, 21.108], [10.193, 6.455, 18.638], [0.537, 10.253, 24.257], [4.38, 6.496, 15.949], [7.816, 9.558, 18.402], [2.608, 5.936, 17.941], [6.759, 9.535, 14.472], [7.386, 4.424, 13.654], [6.693, 4.973, 16.248], [6.17, 9.95, 16.299], [0.917, 3.591, 16.799], [3.305, 4.85, 12.62], [6.44, 7.497, 14.504], [2.444, 8.916, 18.303], [3.084, 9.035, 13.276], [7.812, 4.064, 18.367], [7.987, 7.193, 16.729], [5.269, 2.796, 12.629], [1.539, 5.828, 12.186], [3.071, 4.784, 14.553], [3.392, 10.246, 10.103], [0.041, 3.483, 14.925], [3.928, 1.224, 15.659]]}, "structure_after_r2SCAN": {"cell_angstrom": [10.5, 10.5, 30.0], "elements": "O O Si Si Si O O O Si O O Si O O Si O Si O Si Si O O O O O Si O Si O O O O Si O Si Si O O Si O O O O Si O O O O O O Si O O Si O O O O O O Si O Si O Si Si O O O Si Si O O O O O O O Hf O O Hf O Hf O Hf Hf O Hf O Hf Hf O O Hf O O O Hf O O O O O O Hf O O Hf O O Hf O O Hf O Hf O Hf O Hf Hf Hf O Hf O Hf O O O Hf O O O O O O O O O Hf O O Hf Ba Ba O Po O O O O Po O Ba Po O O O O O O Po Ba", "tags": "11100011100110011011101000011110000000100010011110101111001111101011100022111121112122111221121122212221122111211111211112212211121212112211111211111111111111111111", "positions_angstrom": [[6.969, 6.94, 11.696], [9.14, 0.633, 10.892], [0.528, 5.742, 10.906], [5.177, 0.056, 6.932], [10.236, 8.836, 7.317], [8.065, 0.122, 8.631], [10.086, 2.393, 12.464], [1.484, -0.237, 14.004], [6.44, 2.716, 13.692], [1.141, 4.42, 7.711], [4.697, 5.555, 5.751], [0.864, 2.814, 11.546], [9.012, 4.888, 16.118], [2.021, 5.082, 5.346], [1.091, 3.98, 6.145], [9.384, 0.166, 13.571], [-0.453, 7.663, 15.245], [6.965, 6.523, 6.894], [9.005, 9.956, 9.778], [4.836, 4.914, 9.499], [1.058, 6.314, 9.463], [5.476, 10.496, 8.494], [8.015, 6.733, 9.276], [4.266, 1.364, 6.532], [8.49, 2.088, 6.902], [3.159, 6.142, 5.877], [2.283, 10.496, 5.561], [4.988, 10.22, 10.02], [2.046, 3.185, 12.558], [1.214, 1.57, 10.522], [5.109, 6.421, 9.93], [9.384, 10.019, 6.521], [2.674, 8.983, 6.075], [4.204, 9.258, 6.652], [2.622, 1.268, 6.545], [8.585, 3.684, 6.558], [8.774, 4.814, 7.738], [2.877, 6.382, 7.464], [2.547, 1.158, 9.703], [6.706, 0.15, 6.325], [2.934, 7.616, 5.193], [1.292, 8.655, 6.906], [0.227, 1.17, 15.775], [8.154, 0.487, 7.052], [1.854, 2.555, 5.966], [8.451, 8.791, 10.739], [3.209, 4.742, 9.437], [7.548, 1.82, 12.833], [5.539, 3.827, 10.474], [9.471, 7.399, 7.125], [5.01, 2.404, 11.064], [7.084, 4.106, 5.967], [5.457, 8.85, 10.696], [8.977, 1.208, 12.395], [5.693, 0.958, 10.83], [4.344, 6.974, 12.357], [10.009, 3.853, 5.712], [5.543, 4.683, 8.114], [-0.523, 9.259, 15.692], [9.62, 6.428, 11.314], [8.294, 7.189, 10.792], [4.62, 2.155, 17.719], [0.024, -0.06, 14.728], [2.164, 1.002, 8.104], [5.43, 7.314, 11.24], [2.068, 5.464, 8.527], [0.39, 4.13, 10.71], [3.612, 2.283, 10.222], [5.897, 1.992, 15.026], [8.352, 6.4, 7.757], [6.032, 5.204, 6.641], [10.206, 9.215, 8.898], [8.382, 2.811, 23.514], [0.876, 9.671, 22.895], [8.286, 0.898, 21.356], [9.416, 2.599, 19.499], [-0.554, -0.232, 19.057], [0.245, 7.999, 20.756], [2.319, 8.072, 23.344], [8.575, 7.21, 14.782], [8.306, 8.464, 21.049], [7.236, 5.809, 15.384], [8.961, 8.155, 25.159], [4.915, 3.252, 22.32], [0.907, 1.076, 24.82], [2.088, 1.035, 23.157], [9.576, 1.387, 17.979], [1.518, 4.643, 21.338], [6.743, 5.494, 18.62], [3.136, 2.853, 23.31], [7.694, 0.892, 23.31], [-0.591, 9.812, 21.172], [6.76, 3.627, 21.551], [5.818, 4.227, 24.055], [4.885, -0.369, 22.231], [7.612, 1.129, 18.208], [8.773, 6.505, 23.273], [6.22, 7.218, 25.085], [4.944, 6.091, 24.134], [2.812, 0.152, 18.4], [8.887, 9.646, 23.019], [0.512, 3.027, 23.021], [0.988, 8.123, 24.974], [5.751, 1.461, 22.859], [7.035, 6.504, 20.255], [-0.366, 6.398, 24.734], [0.73, 6.287, 23.035], [0.639, 1.111, 21.467], [5.058, 6.931, 21.059], [9.196, 4.646, 21.62], [0.9, 4.502, 25.043], [3.588, 1.581, 19.495], [8.407, 2.185, 16.18], [1.871, 2.854, 19.59], [-0.006, 5.305, 17.653], [4.069, 5.199, 22.282], [7.727, 4.715, 23.275], [2.793, 8.344, 15.7], [7.239, 2.188, 20.188], [4.813, 5.799, 19.129], [0.282, 3.035, 20.946], [2.031, 4.648, 23.335], [-0.481, 2.86, 24.715], [5.284, 8.862, 20.702], [7.39, 8.014, 23.68], [8.903, 0.894, 25.002], [9.211, 6.635, 20.986], [0.197, 6.95, 16.563], [0.547, 7.59, 13.981], [6.387, 9.808, 23.678], [2.92, 4.941, 19.982], [8.923, 4.685, 25.055], [5.619, 1.073, 20.143], [4.404, 7.863, 22.897], [6.42, 6.423, 22.664], [4.229, 3.423, 20.415], [2.949, 6.238, 24.395], [3.315, -0.505, 23.582], [3.044, 6.934, 20.599], [4.385, 9.674, 13.792], [6.375, 2.555, 16.988], [3.381, 0.802, 21.436], [9.334, 5.857, 19.085], [-0.305, 9.744, 24.608], [3.866, 6.153, 16.571], [7.009, 9.16, 18.772], [1.874, 5.503, 18.316], [6.143, 9.069, 14.562], [7.077, 4.171, 14.0], [6.063, 4.531, 16.567], [5.738, 9.647, 16.374], [0.244, 3.293, 17.106], [3.289, 4.941, 12.606], [5.742, 7.088, 14.799], [1.669, 8.468, 18.68], [2.47, 8.419, 13.766], [7.071, 3.552, 18.682], [7.126, 6.807, 17.206], [5.104, 2.723, 12.664], [1.676, 6.06, 11.999], [2.895, 5.232, 14.458], [3.342, 10.283, 10.096], [-0.65, 3.19, 15.29], [3.403, 0.67, 15.961]]}, "run_times": ["melt and quench of 2 cells with the learned potential PET-MAD, 64 runs (164 atoms): 2,503 to 6,316 s each on 4 vCPUs (AMD EPYC, Intel Xeon).", "r²SCAN relaxation, 127 runs (164 atoms): 469 to 2,619 s each on 16 vCPUs (AMD EPYC, Intel Xeon).", "HSE06 single point, 4 runs (164 atoms): 750 to 1,124 s each on 16 vCPUs (AMD EPYC, Intel Xeon)."]}